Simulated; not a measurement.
{"formula": "Mg2AlSi2", "space_group": "P-1", "property": "optical response and colour of a metal", "method": {"name": "r²SCAN", "program": "dft", "known_error": "In our tests on 21 metals, its reflectance near 633 nm missed the measured one by 4 percentage points in the median, but by 19 to 28 in copper, TiN and AuAl₂, and in an earlier test by 38 in VN."}, "notes": ["The spectrum is that of independent particles, without local fields or spin–orbit coupling. The free electrons' damping isn't calculated, but taken as 0.1 eV. The transitions between bands are smeared by 0.1 eV, and their lifetimes, which would smooth peaks and dips, are left out.", "A reflectance is a flat surface's at normal incidence, and the colour is that of its mirror reflection in daylight. They and ε are means over polarisations. The film is free-standing and has that mean ε, and the sunlight is AM1.5G. The sphere is far smaller than the wavelength, and a value for a range is a mean over photon energy. The dip is the lowest clear local minimum from 390 to 750 nm, and its place is only rough.", "The lowest plasmon is taken as the first energy at which ε₁ rises through zero with an ε₂ under 2, or under 5 if that zero is sharp. The strongest peak of energy loss can lie far higher. Over 8 eV ε₁ often grazes zero, so the plasmon can be many eV wide, and another zero could have counted. Its energy hasn't been tested against measurement."], "values": {"unscreened_plasma_energy_of_free_electrons_eV": 4.83, "least_unscreened_plasma_energy_over_polarisations_eV": 3.76, "polarisation_of_plasmon_and_onset": "in the direction in which the crystal conducts best", "lowest_plasmon_eV": 15.16, "interband_onset_eV": null, "reflectance_percent": {"450 nm": 61, "550 nm": 55, "633 nm": 53, "650 nm": 53}, "permittivity_at_633_nm": {"ε1": 9.4, "ε2": 25}, "dip_in_reflectance": {"wavelength_nm": 670, "reflectance_percent": 52}, "interband_ε2": {"0.5 eV": 53, "0.75 eV": 37, "1 eV": 30, "1.25 eV": 23, "1.5 eV": 22, "2 eV": 26, "3 eV": 28, "5 eV": 5.7}, "colour_CIELAB": {"L*": 79, "a*": 0, "b*": -5, "C*": 5}, "sunlight_absorbed_by_an_opaque_piece_percent": 40, "daylight_through_a_10_nm_film_percent": 15, "width_of_hyperbolic_range_eV": 0.0, "absorption_of_a_small_sphere_in_water_um2_per_um3": {"400 to 700 nm": 8.8, "700 to 1350 nm": 5.2}, "mean_interband_ε2_from_800_to_2500_nm": 31}, "structure": {"cell": {"a": 4.278, "b": 5.548, "c": 8.394, "alpha": 87.6, "beta": 76.73, "gamma": 70.48}, "sites": [["Mg", "2i", 0.1278, 0.2037, 0.0893], ["Mg", "2i", 0.3349, 0.1591, 0.7015], ["Al", "2i", 0.3382, 0.436, 0.3724], ["Si", "2i", 0.0728, 0.8109, 0.5775], ["Si", "2i", 0.3308, 0.6645, 0.104]], "relaxed_in": "r²SCAN", "starting_structure": "a calculated one from the Alexandria database"}, "ground_state": {"method": "r²SCAN", "program": "dft", "energy_above_hull_meV_per_atom": 121, "magnetic_order": "none"}, "notes_on_the_results": {"notes": ["The free electrons' plasma energy is 4.83 eV (6.0 along a, 4.5 at 32° from b and 3.8 at 30° from c). The plasmon is given for light polarised in the direction in which the crystal conducts best. That polarisation's ε₁ first rises through zero at 1.75 eV, but with an ε₂ of 15 that is too damped to count as a plasmon. The lowest zero that is sharp, or has little loss, is the plasmon at 15.16 eV.", "Up to 8 eV, the mean ε₂ of the transitions between bands has a local peak of 30 at 2.4 eV. For light polarised in the direction in which the crystal conducts best, the ε₂ of the transitions between bands is already over 1 at 0.3 eV, the lowest energy that is looked at, so no onset is given. A clear window, in which it stays under 1 just above the plasmon, is looked for only where the plasmon lies under 5 eV.", "At 633 nm, by axis, ε is 2.4 + 20i at 40° from a, 5.7 + 21i at 50° from a and 20 + 35i at 41° from b. Depending on the polarisation, the reflectance runs from 47 to 58%, a contrast of 11 points.", "The absorption of a small sphere of it in water has no strong, clear peak between 0.5 and 5 eV, but rises to 49 μm² per μm³ by 5 eV. The sphere's plasmon needs ε₁ near −3.5 and a small ε₂.", "From 0.88 eV to 1.76 eV, ε₁ is negative for one polarisation and positive for another, and that is the widest of several such stretches. But to count as hyperbolic it has to be larger in size than ε₂ in both, and no such range is 0.05 eV wide. Within that stretch it comes nearest at 1.22 eV, where ε is −14 + 21i at 9° from a and 13 + 20i at 32° from c."]}, "run_times": {"this_property": ["r²SCAN single point with independent-particle optics (10 atoms, 360 k-points, 180-point k-mesh for the optics, 87 bands, k·p interpolation between the k-points): 37 s on 16 vCPUs (AMD EPYC)."]}}